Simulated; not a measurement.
{"step": "OBO* → BO* + O*", "face": "Rh(111)", "about": "Part of a survey of atoms and small clusters of C, B, Si and P, some with N or O, which a precursor or co-reactant might leave in the thermal atomic layer deposition of Rh on itself. The slab was cut from the crystal at rev-vdW-DF2's lattice (a = 3.811 Å), and is 6.6 Å thick, with its lowest 50% of atoms held. In rev-vdW-DF2's tests of this slab with Cl, CO and an adatom, a finer k-mesh than the energies' moved an energy of adsorption by up to 0.01 eV (0.6%), a wider cell (where the site was the same) by 0.04 eV (2.1%), and more held layers by 0.06 eV (3.0%), where the percentages are of those energies' mean size. The clean slab has no moment in rev-vdW-DF2, but r²SCAN+rVV10 has a magnetic state that is 3 meV an atom lower, which isn't used.", "method": "Plane-wave PAW DFT in our DFT code. rev-vdW-DF2 made the structures and vibrations, from starts that learned potentials proposed, and r²SCAN+rVV10, optB88-vdW and RPBE are single points on those structures. optB88-vdW is close kin to rev-vdW-DF2, so their agreement shows little, and RPBE has no dispersion, so it binds large fragments too weakly. A star marks what is adsorbed. Each fragment is alone in its cell on a clean face, where a film that grows is crowded and rough. Energies are electronic, with no zero-point energy unless they say so. The slab is Rh64, with its lowest 32 atoms held, in a cell of 1.01 nm² by 22.5 Å, with a dipole correction. Its k-mesh is 2×2 shifted for structures and 3×3 shifted for energies, which are extrapolated from a Gaussian smearing of 0.2 eV. Each energy had a search for lower electronic states. rev-vdW-DF2's also tested for a magnet, and the other methods have spin only where it found one. Wavenumbers are with the slab held still, so by the reduced mass the stretch of a bond to one of its atoms is too low, by up to about half where that atom is much the lighter. Reactants and products are each at their lowest found, and apart, from runs that aren't among those timed here. Atoms count as bonded within 1.22 times the sum of their covalent radii plus 0.1 Å, and hollows of different stacking aren't told apart.", "search": "The learned potential PET-MAD began 18 scans and 40 guesses with the bonds half made, and refined the lowest, which it also tried at 24 other places. Another learned potential climbed from 32 copies of the lowest tops. DFT tried 4 of the lowest paths, and a lower one may exist. Moves between sites and conformers are taken to be faster than the step. One calculator jumped between all these structures, which is the likely cause of any warning on its trajectory's energy.", "known_errors": ["Against 15 barriers of small molecules on Ru, Rh, Ir and NiAl, derived from measurements (three are those of functionals that match molecular beams, one of them RPBE), the mean absolute error was 0.41 eV (46% of the mean size) in rev-vdW-DF2, 0.50 (55%) in r²SCAN+rVV10, 0.35 (39%) in optB88-vdW and 0.16 (18%) in RPBE. On average rev-vdW-DF2 put the 7 from the gas 0.56 eV (77%) too low, the 5 splittings on the surface 0.29 eV (31%) too low and the 3 recombinations 0.28 eV (22%) too high. In rev-vdW-DF2, 29 differences between them of over 0.2 eV (0.87 on average) were 58% off, and 86% had the right sign. So rev-vdW-DF2 missed our pass mark (0.2 eV and 25%, with differences under 50% off and 85% right in sign). RPBE met it. Trends between faces are barely tested. No measured case had a halogen, a precursor or a large ligand, or was on Mo or a silicide.", "No measured case had B, Si, P, a bare cluster or a C–C scission, and the error in an energy of formation grows with each atom.", "A random 162 steps were searched again on PET-MAD alone, about three times as hard and from another seed. In rev-vdW-DF2 its top was over 0.1 eV lower (about 14% of a typical barrier) in 24, and that much higher in 11. Only 10 of the lower ones were converged saddles that lead to the products, and those were at most 0.5 eV lower.", "As a test of the program alone, VASP made r²SCAN+rVV10 single points on the same structures for 1099 steps of smaller fragments without spin. Its barriers differed from our DFT code's by a mean 0.004 eV (0.6% of their mean size), and by at most 0.03."], "outcome": "The top is a saddle that was converged on DFT's forces, with a negative curvature along its mode. DFT relaxations from its two sides gave the structures before and after it. Those could stop at 0.05 eV/Å, so either may be a shelf and no true minimum.", "top_above_the_reactants_eV": {"rev-vdW-DF2": 1.37, "r²SCAN+rVV10": 1.43, "optB88-vdW": 1.46, "RPBE": 1.49, "range": "0.12 eV, 8% of their mean size (0.09 eV without RPBE)"}, "reaction_energy_eV": {"rev-vdW-DF2": 0.48, "r²SCAN+rVV10": 0.57, "optB88-vdW": 0.56, "RPBE": 0.46, "range": "0.11 eV, 21% of their mean size (0.09 eV without RPBE)", "signs": "agree"}, "rates": {"about": "By transition-state theory, at kT/h over the highest in free energy of the top and the two sides, with no tunnelling, diffusion or count of equivalent paths. Where two fragments meet, a constant is per site, and is to be multiplied by both coverages. The adsorbate's atoms vibrate harmonically on a rigid slab, with imaginary modes and those under 50 cm⁻¹ raised to that, which understates the entropy of what is loosely bound.", "°C": [200, 300, 400], "forward": {"rev-vdW-DF2_zero_point_change_to_the_top_eV": -0.05, "rev-vdW-DF2_prefactor_over_the_top_at_300_°C_per_s": "2.3e+12", "log10_rate_constant_per_s": {"rev-vdW-DF2": [-1.7, 0.8, 2.5], "r²SCAN+rVV10": [-2.3, 0.3, 2.1], "optB88-vdW": [-2.7, 0.0, 1.9], "RPBE": [-3.0, -0.3, 1.6], "range": [1.3, 1.1, 0.9], "range_without_RPBE": [1.0, 0.8, 0.6]}}, "backward": {"rev-vdW-DF2_zero_point_change_to_the_top_eV": -0.01, "rev-vdW-DF2_prefactor_over_the_top_at_300_°C_per_s": "1.9e+12", "log10_rate_constant_per_s": {"rev-vdW-DF2": [2.9, 4.5, 5.7], "r²SCAN+rVV10": [3.2, 4.8, 5.9], "optB88-vdW": [2.7, 4.4, 5.6], "RPBE": [1.4, 3.3, 4.6], "range": [1.8, 1.5, 1.3], "range_without_RPBE": [0.5, 0.4, 0.3]}}}, "in_rev-vdW-DF2": {"apart": {"OBO*": "O to 1 Rh (×2); B to 2 Rh", "BO*": "B to 3 Rh", "O*": "O to 3 Rh"}, "along_the_path": {"before": {"eV_against_the_top_on_the_structures_mesh": -1.14, "parting_O1–B2_Å": 1.31, "bonded": "O to 2 Rh; B to 3 Rh; O to 1 Rh"}, "top": {"eV_against_the_top_on_the_structures_mesh": 0.0, "parting_O1–B2_Å": 1.92, "bonded": "O to 3 Rh; B to 2 Rh"}, "after": {"eV_against_the_top_on_the_structures_mesh": -0.7, "parting_O1–B2_Å": 2.98, "bonded": "O to 3 Rh; B to 3 Rh; O to 1 Rh"}}, "at_the_top": {"bonds_to_the_slab_Å": {"O1–Rh(s)": [2.04, 2.09, 2.1], "B2–Rh(s)": [1.99, 2.23]}, "own_bonds_Å": {"B2–O3": 1.26}, "bader_charge_e": -0.74, "bader_charges_e": {"O1": -0.82, "B2": 1.43, "O3": -1.34}, "work_function_eV": {"clean": 5.43, "with_it": 5.9}, "d_band_centre_of_the_bonded_atoms_when_clean_eV": -1.77, "largest_move_of_a_slab_atom_Å": 0.12, "wavenumbers_cm-1": "410i 120 127 269 288 304 428 475 1592", "structure_Å": "O1 0.00 0.00 1.39; B2 1.88 -0.23 1.63; O3 2.44 -1.07 2.39; Rh(s) -1.38 0.85 0.07; Rh(s) -0.03 -1.54 0.04; Rh(s) 1.37 0.91 0.09; Rh(s) 2.75 -1.56 0.07"}}, "run_times": ["a search for a fragment's poses with the learned potential PET-MAD (67 atoms): 276 s on 16 vCPUs (AMD EPYC).", "a search for a step's saddles with the learned potential PET-MAD (67 atoms): 663 s on 16 vCPUs (Intel Xeon).", "rev-vdW-DF2 search for a saddle and its ends in our DFT code, with the learned potential PET-MAD choosing the steps, 2 runs (67 atoms): 579 to 902 s each on 16 vCPUs (AMD EPYC, Intel Xeon).", "rev-vdW-DF2 relaxation of a slab in our DFT code (64 atoms): 27 s on 16 vCPUs (AMD EPYC).", "rev-vdW-DF2 single point on a slab in our DFT code, with a search for lower electronic states, 3 runs (64 to 67 atoms): 21 to 301 s each on 16 vCPUs (AMD EPYC).", "r²SCAN+rVV10 single point on a slab in our DFT code, with a search for lower electronic states, 2 runs (64 to 67 atoms): 103 to 659 s each on 16 vCPUs (AMD EPYC, Intel Xeon).", "optB88-vdW single point on a slab in our DFT code, with a search for lower electronic states, 2 runs (64 to 67 atoms): 43 to 168 s each on 16 vCPUs (AMD EPYC, Intel Xeon).", "RPBE single point on a slab in our DFT code, with a search for lower electronic states, 2 runs (64 to 67 atoms): 26 to 43 s each on 16 vCPUs (AMD EPYC).", "searches for saddles and their ends with a learned potential, and not DFT (67 atoms): 14 s on one shared H100.", "rev-vdW-DF2 force constants of an adsorbate by finite differences in our DFT code (67 atoms): 258 s on 16 vCPUs (AMD EPYC)."]}